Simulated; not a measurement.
{"formula": "Pt8Sn", "space_group": "I4/mmm", "property": "orbital make-up of the electronic states", "method": {"name": "r²SCAN, with Löwdin's projections of the states", "program": "our DFT code", "known_error": "In our tests on 61 crystals, our DFT code and VASP agreed within 0.05 eV on a centre and 1 point on a share nine times in ten, but another choice of orbitals often changes a share by 10 to 60% of itself, and typically moves a centre by 0.1 eV, or by 0.3 for an early metal's d and 0.7 for a metal's p."}, "notes": ["Our DFT code projects the states on free atoms' orbitals, made orthogonal by Löwdin's method, and our own script averages over energy, so counts and shares are approximate.", "A shell's centre is the mean energy of the middle 80% of its filled states, over all its element's atoms, and its marks are the means around their 10% and 90% points. Its count includes its share of the bonds, so a formally empty shell has one too.", "Energies are from the Fermi level, and states are counted down to −12 eV, or −17 for Sn 5s and Sn 5p. A shell may have gaps between its marks, so its centre is a mean and needn't be a level. Weight in a distant band can pull a mark far out, and the centre too.", "Densities of states are of both spins, and are converged to about 5%, except beside narrow peaks and in dips. Those at the Fermi level are averaged over about 0.1 eV, so beside a steep edge they take in its tail.", "The rest of the states lies in shells that aren't named, such as most elements' outer s, or in no orbital, as between the atoms. Most metals' empty p shells aren't projected on, so their neighbours' counts and shares take in part of that weight.", "These states are calculated without spin–orbit coupling, which would split Pt 5d and Sn 5p."], "values": {"filled_shells": {"Pt 5d": {"electrons_per_atom": 9.0, "centre_eV": -3.33, "lower_mark_eV": -6.0, "upper_mark_eV": -0.8}, "Sn 5s": {"electrons_per_atom": 1.3, "centre_eV": -9.07, "lower_mark_eV": -10.8, "upper_mark_eV": -3.1}, "Sn 5p": {"electrons_per_atom": 2.6, "centre_eV": -5.33, "lower_mark_eV": -7.8, "upper_mark_eV": -2.0}}, "states_at_the_fermi_level_per_eV_per_atom": 1.0, "mean_states_per_eV_per_atom_in_ranges_from_the_fermi_level": {"−1.5 to 0 eV": 1.24, "−0.3 to 0 eV": 1.03, "0 to 0.3 eV": 0.84, "0 to 1.5 eV": 0.45}, "shares_at_the_fermi_level_percent": {"Pt 5d": 91, "Sn 5s": 1, "Sn 5p": 1, "the rest": 6}, "states_at_the_fermi_level_per_eV_per_atom_of_its_element": {"Pt 5d": 1.03, "Sn 5s": 0.12, "Sn 5p": 0.12}}, "structure": {"cell": {"a": 8.427, "c": 3.977}, "sites": [["Pt", "8h", 0.3336, 0.3336, 0], ["Pt", "8i", 0.3335, 0, 0], ["Sn", "2a", 0, 0, 0]], "relaxed_in": "r²SCAN", "starting_structure": "a calculated one from the Alexandria database"}, "ground_state": {"method": "r²SCAN", "program": "our DFT code", "energy_above_hull_meV_per_atom": 5, "magnetic_order": "none"}, "notes_on_the_results": {"notes": ["Within 1.5 eV of the Fermi level the density of states, per eV and atom and averaged over about 0.1 eV, is highest (1.57) at −0.85 eV. Within 1.5 eV of the Fermi level it is lowest (0.19) at +1.15 eV."]}, "run_times": {"this_property": ["Our DFT code, r²SCAN single point with density of states (9 atoms, 10×10×10 k-mesh, 18×18×18 k-mesh for the density of states): 37 s on 16 vCPUs (AMD EPYC)."]}}